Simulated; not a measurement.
{"formula": "Ba3Sn2", "space_group": "P4_32_12", "property": "point defect", "of": {"defect": "Ga on Sn's site"}, "method": {"name": "DD-RSH-CAM supercell at one k-point, with the atoms held where r²SCAN left them after a search in PBEsol, and corrected for its size", "program": "VASP 6.6.1, with our DFT code for the band gap and the permittivities, and pydefect 0.10.1 for the correction", "known_error": "Four deep acceptors' levels were 0.4 to 1.2 eV deeper than measured."}, "notes": ["Charges from +1 to −1 were calculated, in a supercell of 80 atoms whose images lie 13.4 Å apart. There, at one mean-value k-point, away from Γ, VASP relaxed nine defect structures with PBEsol, and then, with r²SCAN, the best at each charge that the defect held. A relaxation stops, often at its first step in the second functional, once it is predicted to gain under 4 meV more in the first or 8 meV in the second, and that gain is counted. One that runs out of steps may have up to 50 meV left. The size correction (after Kumagai and Oba) uses a static permittivity of 27 to 28 by axis.", "Each charge's spin was chosen at a k-point that splits degenerate levels, and in PBEsol unless another came close there, so a higher one may be the true one. Only the nearest neighbours are listed, so longer bonds may be left out."], "caution": "Some of these results are doubtful; see the notes after them.", "values": {"host_band_gap_eV": 0.67, "stable_charges": [1, 0, -1], "transition_levels": [{"charges": "+1/0", "above_valence_band_eV": 0.18, "below_conduction_band_eV": 0.49}, {"charges": "0/-1", "above_valence_band_eV": 0.31, "below_conduction_band_eV": 0.36}]}, "structure": {"cell": {"a": 6.68, "c": 18.021}, "sites": [["Ba", "4a", 0.1765, 0.1765, 0], ["Ba", "8b", 0.0834, 0.3411, 0.386], ["Sn", "8b", 0.0851, 0.1723, 0.7974]], "relaxed_in": "r²SCAN", "starting_structure": "a calculated one from the Materials Project"}, "ground_state": {"method": "r²SCAN", "program": "our DFT code", "energy_above_hull_meV_per_atom": 0, "magnetic_order": "none"}, "notes_on_the_results": {"notes": ["VASP then ran DD-RSH-CAM on three of the defect's structures and on the perfect cell, with the atoms held. Those are the states that were stable in r²SCAN or might become so, and the hybrid hasn't tested any other charge. The valence-band top is the perfect cell's highest level, moved by r²SCAN's step from its k-point to the true top, and the gap of 0.7 eV is DD-RSH-CAM's by our DFT code. These values leave out spin–orbit coupling, which narrows the ground state's gap by 0.03 eV. DD-RSH-CAM's share of exact exchange falls from 100% at short range to 5% at long range, which is the inverse of the crystal's electronic permittivity, and is half way between at 0.4 Å.", "As the Fermi level rises through the gap, the defect's charge goes from +1 to 0, then −1. (+1/0) lies 0.18 eV above the valence-band top and 0.49 eV below the conduction-band bottom. (0/−1) lies 0.31 eV above the valence-band top and 0.36 eV below the conduction-band bottom.", "Counting from the valence-band top, the study from r²SCAN's energies, in HSE06's gap of 0.8 eV, has (+1/0) at 0.28 eV; (0/−1) at 0.45 eV. That puts (+1/0) 0.47 eV and (0/−1) 0.30 eV below HSE06's conduction-band bottom.", "At a charge of −1, it has 1 Sn at 2.89 Å and 2 Ba at 3.45 to 3.50 Å, where Sn had 1 Sn at 2.97 Å and 2 Ba at 3.55 Å. At a charge of 0, with one unpaired electron and 32% of the atoms' spin on one Ga, it has 1 Sn at 2.82 Å and 2 Ba at 3.51 Å, where Sn had 1 Sn at 2.97 Å and 2 Ba at 3.55 Å. At a charge of +1, with two unpaired electrons and 31% of the atoms' spin on one Ga, it has 1 Sn at 2.76 Å and 2 Ba at 3.55 to 3.57 Å, where Sn had 1 Sn at 2.97 Å and 2 Ba at 3.55 Å.", "The charge 0 is stable by only 0.07 eV, which is within this method's error, so it may not be stable at all.", "The remaining notes are on the crystal's structure and ground state.", "At its size, the gap in r²SCAN is typically 20 to 40% too narrow, by our tests, and can be under half the real one."]}, "run_times": {"this_property": ["Our DFT code, r²SCAN DFPT permittivity and Born charges with their ground state (20 atoms, 50 k-points, further k-points of its own for the field's response): 5.7 min on 16 vCPUs (AMD EPYC).", "Our DFT code, RPA@r²SCAN dielectric matrix at one q-point with its ground state (20 atoms, 2 k-points, 3,355 empty bands, 100 eV screening cutoff): 5.1 min on 16 vCPUs (AMD EPYC).", "Our DFT code, DD-RSH-CAM single point (20 atoms, 16 k-points): 2.7 min on 32 vCPUs (AMD EPYC).", "Our DFT code, DD-RSH-CAM's screened stand-in single point with band energies (20 atoms, 16 k-points, bands at 4 k-points): 5.2 min on 32 vCPUs (AMD EPYC).", "Our DFT code, r²SCAN single point (20 atoms, 16 k-points): 16 s on 4 vCPUs (Intel Xeon 6975P-C).", "Our DFT code, r²SCAN single point (20 atoms, 50 k-points): 36 s on 4 vCPUs (Intel Xeon 6975P-C).", "Our DFT code, HSE06 single point with band energies (20 atoms, 16 k-points, bands at 4 k-points): 4.9 min on 32 vCPUs (AMD EPYC).", "Our DFT code, r²SCAN single point with band energies (20 atoms, 36 k-points, bands at 4 k-points): 48 s on 4 vCPUs (Intel Xeon 6975P-C).", "Our DFT code, r²SCAN DFPT Γ-point phonons, permittivity and Born charges with their ground state (20 atoms, 50 k-points, further k-points of its own for the field's response): 5.9 min on 16 vCPUs (AMD EPYC).", "pydefect, finite-size charge corrections, 11 runs: 2 to 3 s each on 4 vCPUs, summing to 25 s.", "Its runs, timed or not, include those on the perfect crystal, and the semilocal search for the defect's structures."]}}